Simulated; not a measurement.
{"property": "how strain changes a point defect's energies", "host": "rock-salt ZrN", "formula": "ZrN", "defect": "Ru on a site of Zr", "symbol": "Ru_Zr", "method": "Plane-wave PAW DFT, in a supercell of 128 sites with 6×6×6 k-points, Methfessel–Paxton smearing of 0.2 eV and the defect's own symmetry, at 0 K and without vibrations, dispersion or spin–orbit coupling. It started on that site and was rattled and relaxed, and no other site was searched. PBEsol relaxed the atoms to 0.005 eV/Å without strain, and to 0.01 at each strain of the series. r²SCAN and RPBE each moved the atoms again, without strain. Each method has its own lattice and elastic constants, and its cutoff's middle is 510 eV in PBEsol, 570 eV in r²SCAN and 510 eV in RPBE. Each relaxed cell was searched for lower electronic states of that symmetry. A strained one starts from the unstrained structure and magnetic order, so another form may come lower under strain. Dipoles come from the stress less the perfect supercell's, averaged over the defect's own symmetry.", "known_error": "On about 4×4×4 k-points the main method (PBEsol, or RPBE in Fe, Co and Ni) missed 63 measured volumes of solutes and vacancies in elemental metals by just over 25% of their mean size on average, with every clear sign right, which narrowly fails a mark that was set beforehand. It was worst in iron and for both vacancies that were checked, whose contractions came out about twice the measured ones. No compound was checked. The series' departures from straight lines depend on the k-mesh, and are unsure.", "definitions": "Strain and stress are positive in tension. The conventional cell's a lies along x and its b in the plane of x and y, and tensors are listed as xx, yy, zz, yz, xz and xy. The elastic dipole is minus the formation energy's slope in the strain, with the atoms' chemical potentials fixed. The relaxation volume is that energy's slope in the pressure, where 1 Å³ is 6.24 meV/GPa. It's the crystal's change of volume at a fixed number of sites. An atom's listed neighbours are only its nearest, and may leave out bonds that are over about a tenth longer. Under biaxial strain the crystal is a film on the named plane with a free face, and under uniaxial stress a bar along the named direction with free sides, both by linear elasticity.", "notes": [], "host_crystal": {"space_group": "Fm-3m", "a_b_c_Å": {"PBEsol": [4.552, 4.552, 4.552], "r²SCAN": [4.586, 4.586, 4.586], "RPBE": [4.619, 4.619, 4.619]}, "volume_per_atom_Å3": {"PBEsol": 11.79, "r²SCAN": 12.06, "RPBE": 12.32}, "bulk_modulus_GPa": {"PBEsol": 269, "r²SCAN": 262, "RPBE": 237}, "elastic_constants_in_PBEsol_GPa": {"C11": 582, "C12": 112, "C44": 124}}, "structure_in_PBEsol": {"point_group_within_0.04_Å": "m-3m", "in_words": "One Ru has 6 N at 2.25 Å, and lies on a site of Zr, which in the perfect crystal has 6 neighbours at a mean 2.28 Å.", "nearest_atoms_Å": ["Ru 0.00 0.00 0.00", "N 2.25 0.00 0.00", "N 0.00 0.00 -2.25", "N 0.00 0.00 2.25", "N 0.00 -2.25 0.00", "N 0.00 2.25 0.00", "N -2.25 0.00 0.00"]}, "Bader_charges_and_volumes_in_PBEsol": "Ru +0.77 e and 13.6 Å³; the perfect host's N -1.87 e and 12.0 Å³; the perfect host's Zr +1.87 e and 11.6 Å³", "elastic_dipole_eV": {"PBEsol": [-6.8, -6.8, -6.8, 0.0, 0.0, 0.0], "r²SCAN": [-6.3, -6.3, -6.3, 0.0, 0.0, 0.0], "RPBE": [-5.5, -5.5, -5.5, 0.0, 0.0, 0.0]}, "relaxation_volume_Å3": {"PBEsol": -4.1, "r²SCAN": -3.8, "RPBE": -3.7}, "slopes_of_the_formation_energy": {"meV_per_%_of_biaxial_strain": {"(0 0 1)": {"PBEsol": 110, "r²SCAN": 99, "RPBE": 86}}, "meV_per_%_of_strain_under_uniaxial_stress": {"[1 0 0]": {"PBEsol": 46, "r²SCAN": 41, "RPBE": 35}}}, "agreement_of_the_methods": "Each of the defect's volumes and slopes has 3 methods. Of the 3 that aren't close to zero, they agree on every sign, and their range is a median 22% of the largest size.", "series_in_PBEsol": {"hydrostatic_pressure": {"volume_change_%": [-1.5, 0.0, 1.5], "pressure_GPa": [4.17, 0.0, -3.89], "defect": {"change_in_formation_energy_meV": [-105, 0, 99], "mean_distance_from_Ru_to_its_6_nearest_N_Å": [2.237, 2.25, 2.262]}}, "biaxial_strain_on_(0 0 1)": {"strain_%": [-2.0, -1.0, 0.0, 1.0, 2.0], "stress_GPa": [-14.84, -6.95, 0.0, 6.1, 11.43], "volume_change_per_unit_strain": 1.61, "defect": {"change_in_formation_energy_meV": [-260, -120, 0, 100, 185], "mean_distance_from_Ru_to_its_6_nearest_N_Å": [2.224, 2.236, 2.25, 2.263, 2.276]}}, "uniaxial_stress_along_[1 0 0]": {"strain_%": [-1.0, 0.0, 1.0], "stress_GPa": [-5.77, 0.0, 5.15], "volume_change_per_unit_strain": 0.68, "defect": {"change_in_formation_energy_meV": [-51, 0, 41], "mean_distance_from_Ru_to_its_6_nearest_N_Å": [2.244, 2.25, 2.255]}}}, "run_times": ["PBEsol relaxation, in the DFT code (128 atoms): 120 s on 32 vCPUs (Intel Xeon).", "PBEsol relaxation and search for lower states of the perfect supercell, in the DFT code (128 atoms): 114 s on 32 vCPUs (Intel Xeon).", "PBEsol relaxation and search for lower states, in the DFT code (128 atoms): 318 s on 32 vCPUs (Intel Xeon).", "PBEsol relaxations and searches for lower states under strain of the perfect supercell, in the DFT code, 3 runs (128 atoms): 236 to 870 s each on 32 vCPUs (AMD EPYC, Intel Xeon).", "PBEsol relaxations and searches for lower states under strain, in the DFT code, 3 runs (128 atoms): 826 to 2,187 s each on 32 vCPUs (AMD EPYC, Intel Xeon).", "r²SCAN relaxation and search for lower states of the perfect supercell, in the DFT code (128 atoms): 167 s on 32 vCPUs (Intel Xeon).", "r²SCAN relaxation and search for lower states, in the DFT code (128 atoms): 345 s on 32 vCPUs (AMD EPYC).", "RPBE relaxation and search for lower states of the perfect supercell, in the DFT code (128 atoms): 165 s on 32 vCPUs (Intel Xeon).", "RPBE relaxation and search for lower states, in the DFT code (128 atoms): 389 s on 32 vCPUs (Intel Xeon)."]}